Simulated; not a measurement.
{"formula": "Sc5SiSe5", "space_group": "C2/m", "property": "relaxed structure and formation energy", "method": {"name": "r²SCAN", "program": "dft", "known_error": "On compounds other than oxides and halides in our tests, it missed measured formation enthalpies by 0.06 eV per atom and volumes by 1.6% on average. Its competing phases and elements may have used any of our builds. Put on one zero, their energies agreed within 0.13 meV per atom in nine of ten, but about one magnetic run in fifty ended in another state."}, "notes": ["A learned potential took the relaxation's first steps, and DFT finished it. No distortion of lower symmetry was looked for, except any that an order of spins or orbitals brings, so the crystal may be unstable against one.", "The hull is built from a list of measured and predicted phases of these elements, in the same method. Most of those were relaxed by a learned potential and then loosely by DFT, which in a few left the potential's cell as it was.", "In our tests the cohesive energies of 22 transition metals missed by 0.4 eV per atom on average, and a compound carries its elements' errors in proportion.", "The states at the Fermi level are averaged over about 0.1 eV.", "A label such as Sc1 counts that element's sites, in the structure's order.", "The formation energy is relative to hcp Sc (ferromagnetic in r²SCAN, unlike the real metal; the moments lower that metal by about 40 meV per Sc atom), diamond Si and trigonal Se.", "Our list of phases has no other structure of this formula, so none was compared."], "values": {"formation_energy_eV_per_atom": -1.754, "energy_above_hull_meV_per_atom": 1, "cohesive_energy_eV_per_atom": 5.16, "band_gap_eV": 0.0, "states_at_fermi_level_per_eV_per_atom": 0.23, "unenhanced_sommerfeld_coefficient_mJ_per_K2_per_mol_of_atoms": 0.54, "density_g_per_cm3": 4.44, "volume_Å3_per_atom": 22.01, "magnetic_order": "none", "dimensions_of_bonding": 3, "is_polar": false, "nearest_neighbours_Å": {"Sc–Se": 2.66, "Sc–Si": 2.66}, "neighbours": {"Sc1": "2 Si at 2.72 Å and 4 Se (2 at 2.74 and 2 at 2.75 Å)", "Sc2 and Sc3": "1 Si at 2.66 to 2.67 Å and 5 Se at 2.66 to 2.76 Å", "Si": "6 Sc (2 at 2.66, 2 at 2.67 and 2 at 2.72 Å) [octahedron]", "Se1": "4 Sc (2 at 2.66 and 2 at 2.69 Å)", "Se2 and Se3": "5 Sc at 2.72 to 2.76 Å"}, "shortest_distances_of_other_pairs_Å": {"Sc–Sc": 3.7}, "lowest_mixture_of_other_formulas": [{"formula": "Sc5Se6", "space_group": "C2/m", "share_of_atoms": 0.5, "formation_energy_eV_per_atom": -1.941, "structure_is_from": "Alexandria"}, {"formula": "Sc3Se4", "space_group": "C2/m", "share_of_atoms": 0.318, "formation_energy_eV_per_atom": -1.966, "structure_is_by_analogy": true}, {"formula": "ScSi", "space_group": "Cmcm", "share_of_atoms": 0.182, "formation_energy_eV_per_atom": -0.87, "structure_is_from": "the Materials Project"}], "energy_above_that_mixture_meV_per_atom": 1}, "structure": {"cell": {"a": 12.207, "b": 5.439, "c": 7.687, "beta": 108.45}, "sites": [["Sc", "2a", 0, 0, 0], ["Sc", "4i", 0.339, 0, 0.671], ["Sc", "4i", 0.3413, 0, 0.1699], ["Si", "2b", 0, 0.5, 0], ["Se", "2d", 0, 0.5, 0.5], ["Se", "4i", 0.1703, 0, 0.334], ["Se", "4i", 0.1697, 0, 0.8362]], "relaxed_in": "r²SCAN", "before_relaxation": {"source": "a calculated one from the Alexandria database", "space_group": "C2/m", "cell": {"a": 12.218, "b": 5.451, "c": 7.689, "beta": 108.35}, "sites": [["Sc", "2a", 0, 0, 0], ["Sc", "4i", 0.3389, 0, 0.671], ["Sc", "4i", 0.3403, 0, 0.1695], ["Si", "2b", 0, 0.5, 0], ["Se", "2d", 0, 0.5, 0.5], ["Se", "4i", 0.169, 0, 0.3349], ["Se", "4i", 0.1687, 0, 0.8345]]}}, "notes_on_the_results": {"notes": ["Through its 4 Se, Sc1 shares edges with 2 Sc, and corners with 12 Sc (Sc–Se–Sc 88 to 180°). Through its 5 Se, Sc2 shares edges with 5 Sc, and corners with 9 Sc (Sc–Se–Sc 88 to 180°). Through its 5 Se, Sc3 shares edges with 6 Sc, and corners with 7 Sc (Sc–Se–Sc 88 to 180°). That count leaves out Si.", "The relaxed crystal is itself among the listed phases, one from Alexandria.", "No lower state came from starting with parallel spins."]}, "run_times": {"relaxation_and_ground_state": ["The learned potential PET-MAD, first guess at the structure, which DFT may not use (11 atoms): 11 s on 4 vCPUs (Intel Xeon).", "r²SCAN single point, 5 runs (11 atoms): from 12 s (36 k-points, spin-polarised) to 30 s (135 k-points, spin-polarised, light settings) on 4 vCPUs, summing to 1.9 min.", "r²SCAN relaxation (11 atoms, 200 k-points, 5 steps): 3 s on one H100 GPU.", "r²SCAN single point with band energies (11 atoms, 200 k-points, bands at 282 k-points): 14 s on 16 vCPUs (AMD EPYC).", "Together these used 12 vCPU-minutes and 3 s of an H100."]}}